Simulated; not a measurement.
{"formula": "Ca2AgAu", "space_group": "Amm2", "property": "orbital make-up of the electronic states", "method": {"name": "r²SCAN, with Löwdin's projections of the states", "program": "our DFT code", "known_error": "In our tests on 61 crystals, our DFT code and VASP agreed within 0.05 eV on a centre and 1 point on a share nine times in ten, but another choice of orbitals often changes a share by 10 to 60% of itself, and typically moves a centre by 0.1 eV, or by 0.3 for an early metal's d and 0.7 for a metal's p."}, "notes": ["Our DFT code projects the states on free atoms' orbitals, made orthogonal by Löwdin's method, and our own script averages over energy, so counts and shares are approximate.", "A shell's centre is the mean energy of the middle 80% of its filled states, over all its element's atoms, and its marks are the means around their 10% and 90% points. Its count includes its share of the bonds, so a formally empty shell has one too.", "Energies are from the Fermi level, and states are counted down to −12 eV. A shell may have gaps between its marks, so its centre is a mean and needn't be a level. Weight in a distant band can pull a mark far out, and the centre too.", "Densities of states are of both spins, and are converged to about 5%, except beside narrow peaks and in dips. Those at the Fermi level are averaged over about 0.1 eV, so beside a steep edge they take in its tail.", "The empty d shell of Ca is projected on for the shares, and not for the counts.", "The d shell of Ca is wide enough to take in part of the neighbours' states, so its weight at the Fermi level can be too high.", "These states are calculated without spin–orbit coupling, which would split Au 5d."], "caution": "Some of these results are doubtful; see the notes after them.", "values": {"filled_shells": {"Ag 4d": {"electrons_per_atom": 9.9, "centre_eV": -5.24, "lower_mark_eV": -5.8, "upper_mark_eV": -4.3}, "Au 5d": {"electrons_per_atom": 9.9, "centre_eV": -4.73, "lower_mark_eV": -5.6, "upper_mark_eV": -4.1}}, "states_at_the_fermi_level_per_eV_per_atom": 0.63, "mean_states_per_eV_per_atom_in_ranges_from_the_fermi_level": {"−1.5 to 0 eV": 0.32, "−0.3 to 0 eV": 0.49, "0 to 0.3 eV": 0.56, "0 to 1.5 eV": 0.7}, "shares_at_the_fermi_level_percent": {"Ca 3d": 45, "Au 5d": 2, "Ag 4d": 1, "the rest": 52}, "states_at_the_fermi_level_per_eV_per_atom_of_its_element": {"Ca 3d": 0.57, "Ag 4d": 0.031, "Au 5d": 0.044}}, "structure": {"cell": {"a": 4.605, "b": 4.038, "c": 11.141}, "sites": [["Ca", "2a", 0, 0, 0], ["Ca", "2b", 0.5, 0, 0.2813], ["Ag", "2a", 0, 0, 0.7159], ["Au", "2b", 0.5, 0, 0.563]], "relaxed_in": "r²SCAN", "starting_structure": "a calculated one from the Open Quantum Materials Database"}, "ground_state": {"method": "r²SCAN", "program": "our DFT code", "energy_above_hull_meV_per_atom": 0, "magnetic_order": "none"}, "notes_on_the_results": {"notes": ["Within 1.5 eV of the Fermi level the density of states, per eV and atom and averaged over about 0.1 eV, is highest (0.98) at +0.75 eV. Within 1.5 eV of the Fermi level it is lowest (0.11) at −1.45 eV.", "The rest of the states lies in shells that aren't named, such as most elements' outer s, or in no orbital, as between the atoms. At the Fermi level it is so large that the named shells are a poor description. Most metals' empty p shells aren't projected on, so their neighbours' counts and shares take in part of that weight."]}, "run_times": {"this_property": ["Our DFT code, r²SCAN single point with density of states, 2 runs (4 atoms, 648 k-points, 4,046-point k-mesh for the density of states): 24 to 28 s each on 16 vCPUs (AMD EPYC).", "Of these, the runs added for the analysis of the shells (methods run: r²SCAN) used 6.4 vCPU-minutes.", "Of these, the runs added for the analysis of the Fermi level (methods run: r²SCAN) used 7.5 vCPU-minutes.", "A calculation may also rest on runs that weren't added for it."]}}